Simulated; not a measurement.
{"formula": "Bi3In4S10", "space_group": "P-1", "property": "point defect", "of": {"defect": "Bi vacancy", "site": ["Bi", "2i", 0.0764, 0.247, 0.1163]}, "method": {"name": "HSE06 supercell at one k-point, with the atoms held where r²SCAN left them after a search in PBEsol, and corrected for its size", "program": "VASP 6.6.1, with our DFT code for the band gap and the permittivities, and pydefect 0.10.1 for the correction"}, "notes": ["The remaining notes are on the crystal's structure and ground state.", "Without spin–orbit coupling, the gap in r²SCAN of a compound of Pb, Bi or Po can be far wider than the real one, as it is in PbTe and Bi₂Te₃.", "With spin–orbit coupling a gap in r²SCAN is usually too narrow, so it needn't be nearer the real one than the gap without."], "caution": "Some of these results are doubtful; see the notes after them.", "values": {"host_band_gap_eV": 1.58, "stable_charges": [3, 1, -1], "further_charges_may_be_stable": true, "transition_levels": [{"charges": "+3/+1", "above_valence_band_eV": 0.35, "below_conduction_band_eV": 1.23}, {"charges": "+1/-1", "above_valence_band_eV": 0.65, "below_conduction_band_eV": 0.93}]}, "structure": {"cell": {"a": 7.705, "b": 11.677, "c": 17.923, "alpha": 82.18, "beta": 89.96, "gamma": 89.96}, "sites": [["Bi", "2i", 0.0764, 0.247, 0.1163], ["Bi", "2i", 0.1242, 0.4443, 0.8117], ["Bi", "2i", 0.1271, 0.3099, 0.3659], ["Bi", "2i", 0.3276, 0.751, 0.8837], ["Bi", "2i", 0.3748, 0.5397, 0.1894], ["Bi", "2i", 0.3763, 0.6893, 0.6342], ["In", "2i", 0.1254, 0.0892, 0.7618], ["In", "2i", 0.125, 0.4026, 0.5798], ["In", "2i", 0.1248, 0.957, 0.4153], ["In", "2i", 0.1286, 0.8754, 0.0598], ["In", "2i", 0.3745, 0.0435, 0.5842], ["In", "2i", 0.375, 0.5993, 0.4199], ["In", "2i", 0.3759, 0.9161, 0.2372], ["In", "2i", 0.3786, 0.1277, 0.9457], ["S", "2i", 0.1198, 0.2622, 0.9715], ["S", "2i", 0.1198, 0.4789, 0.1022], ["S", "2i", 0.1225, 0.0453, 0.2725], ["S", "2i", 0.1244, 0.6678, 0.7405], ["S", "2i", 0.1252, 0.1859, 0.6188], ["S", "2i", 0.125, 0.6173, 0.5235], ["S", "2i", 0.1253, 0.8974, 0.5603], ["S", "2i", 0.1249, 0.9797, 0.9133], ["S", "2i", 0.1261, 0.7807, 0.1971], ["S", "2i", 0.1268, 0.543, 0.3305], ["S", "2i", 0.3686, 0.5193, 0.8976], ["S", "2i", 0.3702, 0.7327, 0.0278], ["S", "2i", 0.3723, 0.9556, 0.7275], ["S", "2i", 0.3753, 0.1028, 0.4391], ["S", "2i", 0.3747, 0.2196, 0.8069], ["S", "2i", 0.3753, 0.3836, 0.4767], ["S", "2i", 0.3765, 0.0178, 0.0863], ["S", "2i", 0.3756, 0.3215, 0.257], ["S", "2i", 0.3763, 0.4563, 0.67], ["S", "2i", 0.3756, 0.8163, 0.3804]], "relaxed_in": "r²SCAN", "starting_structure": "a calculated one from the Materials Project"}, "ground_state": {"method": "r²SCAN", "program": "our DFT code", "energy_above_hull_meV_per_atom": 9, "magnetic_order": "none"}, "notes_on_the_results": {"notes": ["Charges from +3 to −1 were calculated, in a supercell of 136 atoms whose images lie 14.0 Å apart. There, at one mean-value k-point, away from Γ, VASP relaxed 17 defect structures with PBEsol, and then, with r²SCAN, the best at each charge that the defect held. A relaxation stops, often at its first step in the second functional, once it is predicted to gain under 4 meV more in the first or 8 meV in the second, and that gain is counted. One that runs out of steps may have up to 50 meV left. The size correction (after Kumagai and Oba) uses a static permittivity of 32 to 62 by axis. Of three sites it is on the one that is lowest at a charge of +1, by 0.58 and 1.05 eV in PBEsol. Its other charges were started only there, and on another site its levels may differ. Of the twelve sites that Bi has, only three were calculated.", "VASP then ran HSE06 on six of the defect's structures and on the perfect cell, with the atoms held. Those are the states that were stable in r²SCAN or might become so, and the hybrid hasn't tested any other charge. The valence-band top is the perfect cell's highest level, moved by r²SCAN's step from its k-point to the true top, and the gap of 1.6 eV is HSE06's by our DFT code. These values leave out spin–orbit coupling, which narrows the ground state's gap by 0.28 eV.", "As the Fermi level rises through the gap, the defect's charge seems to go from +3 to +1, then −1. (+3/+1) lies 0.35 eV above the valence-band top and 1.23 eV below the conduction-band bottom. It takes more than one electron at once (negative U), and there the charge +2 lies 0.29 eV higher. (+1/−1) lies 0.65 eV above the valence-band top and 0.93 eV below the conduction-band bottom. It takes more than one electron at once (negative U), and there the charge 0 lies 0.30 eV higher.", "Counting from the valence-band top, the study from r²SCAN's energies, in the same gap, has (+3/+1) at 0.38 eV; (+1/−1) at 0.59 eV.", "At a charge of +1, its 2 nearest S (at first 2.60 to 2.71 Å away) move by up to 0.1 Å outwards and 0.2 Å inwards, and its nearest Bi (at first 3.11 Å away) moves about 0.3 Å outwards, and 8 atoms have between them formed 5 Bi–S bonds of 2.68 to 3.01 Å. At a charge of −1, its 2 nearest S (at first 2.60 to 2.71 Å away) move about 0.05 Å inwards, and its nearest Bi (at first 3.11 Å away) moves about 0.35 Å outwards, and 3 atoms have between them formed 2 Bi–S bonds of 2.69 to 3.04 Å. At a charge of +3, its 2 nearest S (at first 2.60 to 2.71 Å away) move by under 0.05 Å on average, and its nearest Bi (at first 3.11 Å away) moves about 0.15 Å outwards, and 11 atoms have between them formed 7 Bi–S bonds of 2.66 to 2.99 Å.", "The study in r²SCAN has these doubts, which the hybrid hasn't tested. A separate search, for the crystal's doping limits, found this defect lower, with a formation energy at the valence-band top of 3.81 eV at a charge of −3, though perhaps on another site. So a stable charge or a level may be missing or wrong here.", "The remaining notes are on the crystal's structure and ground state.", "The crystal's relaxation began in space group P1 with 68 atoms in the primitive cell, and ended within 0.03 Å of the higher symmetry of space group P-1.", "The ground state's band edges weren't searched for again with spin–orbit coupling, so its gap with that may be too wide."], "on_the_method": {"known_error": "This sort of defect wasn't checked systematically, but donors' levels deeper than 0.1 eV were 0.3 eV from measured ones on average, and anion vacancies' 0.5 eV."}}, "run_times": {"this_property": ["Our DFT code, r²SCAN single point, 2 runs (68 atoms): 26 s (8 k-points) and 80 s (30 k-points) on 16 vCPUs (Intel Xeon).", "Our DFT code, HSE06 single point with band energies (68 atoms, 4 k-points, bands at 3 k-points): 3.8 h on 32 vCPUs (Intel Xeon).", "Our DFT code, r²SCAN single point with band energies (68 atoms, 18 k-points, bands at 4 k-points): 94 s on 16 vCPUs (Intel Xeon).", "Our DFT code, r²SCAN DFPT Γ-point phonons, permittivity and Born charges with their ground state (68 atoms, 12 k-points, further k-points of its own for the field's response): 79 min on 16 vCPUs (Intel Xeon).", "pydefect, finite-size charge corrections, 51 runs: 2 to 7 s each on 4 vCPUs, summing to 2.7 min.", "Its runs, timed or not, include those on the perfect crystal, and the semilocal search for the defect's structures."]}}